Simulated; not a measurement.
{"formula": "Na2NpSnS4", "space_group": "P2/m", "property": "relaxed structure and formation energy", "method": {"name": "r²SCAN", "program": "dft", "known_error": "On compounds of Pa to Cm in our tests, with or without rVV10, it missed over 50 measured formation enthalpies by 0.07 to 0.08 eV per atom and 147 volumes by 2.2% on average."}, "notes": ["A learned potential took the relaxation's first steps, and DFT finished it. No distortion of lower symmetry was looked for, except any that an order of spins or orbitals brings, so the crystal may be unstable against one.", "The values with spin–orbit coupling rest on a further run, with no atom moved and the spins started along c. All the others leave it out. With Pa to Cm we haven't tested the coupling's effect on the formation energy against measurement, and it can differ much between functionals and between programs.", "The hull is built from a list of measured and predicted phases of these elements, in the same method. Most of those were relaxed by a learned potential and then loosely by DFT, which in a few left the potential's cell as it was.", "In our tests the cohesive energies of Th to Cm missed by up to 1 eV per atom.", "A label such as Na1 counts that element's sites, in the structure's order.", "The formation energy is relative to bcc Na, α-Np, grey Sn and orthorhombic S₈.", "Our list of phases has no other structure of this formula, so none was compared.", "A partly filled 5f shell has several states in r²SCAN, and a calculation can end in one that is up to 0.1 eV per atom above the lowest, with another gap and another ranking of the magnetic orders.", "The moments on neptunium are the spins alone, without the orbital moment, which opposes the spin and is usually as large or larger. The real moments on neptunium, and their order, may be quite different, or they may vanish.", "Neptunium has no stable isotope, so this crystal is radioactive.", "r²SCAN can choose the wrong magnetic order, or give one to a crystal that really has none."], "structure": {"cell": {"a": 6.904, "b": 4.053, "c": 7.175, "beta": 109.34}, "sites": [["Na", "1a", 0, 0, 0], ["Na", "1f", 0, 0.5, 0.5], ["Np", "1e", 0.5, 0.5, 0], ["Sn", "1g", 0.5, 0, 0.5], ["S", "2m", 0.272, 0, 0.7682], ["S", "2n", 0.2717, 0.5, 0.2354]], "relaxed_in": "r²SCAN", "before_relaxation": {"source": "a calculated one from the Alexandria database", "space_group": "P2/m", "cell": {"a": 6.96, "b": 4.048, "c": 7.185, "beta": 109.39}, "sites": [["Na", "1a", 0, 0, 0], ["Na", "1f", 0, 0.5, 0.5], ["Np", "1e", 0.5, 0.5, 0], ["Sn", "1g", 0.5, 0, 0.5], ["S", "2m", 0.2755, 0, 0.7704], ["S", "2n", 0.2733, 0.5, 0.2349]]}}, "values": {"formation_energy_eV_per_atom": -1.395, "energy_above_hull_meV_per_atom": 37, "cohesive_energy_eV_per_atom": 4.09, "band_gap_eV": 0.44, "gap_is_direct": false, "least_direct_gap_eV": 0.68, "density_g_per_cm3": 4.65, "volume_Å3_per_atom": 23.68, "magnetic_order": "antiferromagnetic", "kind_of_order_is_decided_in_this_method": true, "net_moment_μB_per_formula_unit": 0.0, "formation_energy_with_spin_orbit_eV_per_atom": -1.385, "band_gap_with_spin_orbit_eV": 0.42, "dimensions_of_bonding": 3, "is_polar": false, "nearest_neighbours_Å": {"Np–S": 2.66, "Sn–S": 2.86, "Na–S": 2.89}, "neighbours": {"Na1": "6 S at 2.89 Å [NaS₆ octahedron, angles 85 to 95°]", "Na2": "6 S (4 at 2.99 and 2 at 3.08 Å) [NaS₆ octahedron, angles 85 to 95°]", "Np": "6 S (2 at 2.66 and 4 at 2.76 Å) [NpS₆ octahedron, angles 86 to 94°]", "Sn": "6 S (2 at 2.86 and 4 at 2.87 Å) [SnS₆ octahedron, angles 82 to 98°]", "S1": "2 Np at 2.76 Å, 1 Sn at 2.86 Å and 3 Na (1 at 2.89 and 2 at 2.99 Å)", "S2": "1 Np at 2.66 Å, 2 Sn at 2.87 Å and 3 Na (2 at 2.89 and 1 at 3.08 Å)"}, "lowest_mixture_of_other_formulas": [{"formula": "Na2NpS3", "space_group": "C2/m", "share_of_atoms": 0.75, "formation_energy_eV_per_atom": -1.746, "structure_is_by_analogy": true}, {"formula": "SnS", "space_group": "Pnma", "share_of_atoms": 0.25, "formation_energy_eV_per_atom": -0.488, "structure_is_from": "the Materials Project"}], "energy_above_that_mixture_meV_per_atom": 37}, "notes_on_the_results": {"notes": ["Through its 6 S, Na1 shares edges with 6 Na, 4 Np and 2 Sn, and corners with 6 Sn. Through its 6 S, Na2 shares edges with 6 Na, 2 Np and 4 Sn, and corners with 6 Np. Through its 6 S, Np shares edges with 6 Na, 2 Np and 4 Sn, and corners with 6 Na. Through its 6 S, Sn shares edges with 6 Na, 4 Np and 2 Sn, and corners with 6 Na.", "Its gap is called direct or indirect in the zone of the magnetic cell, which is twice as large as the crystal's primitive cell and folds its bands. r²SCAN puts the filled 5f levels of neptunium too high and the empty ones too low, so the real gap may be much wider than r²SCAN's.", "Spin–orbit coupling changes the gap by at most a third, and on average narrows the direct gaps by under a third of the least one, so the bands are taken not to be inverted by it."]}, "run_times": {"relaxation_and_ground_state": ["The learned potential PET-OMat, first guess at the structure, which DFT may not use (8 atoms): 7 s on 4 vCPUs (AMD EPYC).", "r²SCAN single point, 5 runs (8 atoms): from 12 s (96 k-points, light settings) to 61 s (112 k-points, spin-polarised, light settings) on 4 vCPUs (Intel Xeon), summing to 3.0 min.", "r²SCAN single point, 10 runs (spin-polarised): from 13 s (16 atoms, 48 k-points, light settings) to 41 s (16 atoms, 112 k-points) on 16 vCPUs, summing to 3.7 min.", "r²SCAN relaxation (8 atoms, 96 k-points, spin-polarised, 5 steps): 39 s on 16 vCPUs (Intel Xeon).", "r²SCAN single point with band energies, 3 runs (16 atoms, spin-polarised): from 23 s (30 k-points, bands at 15 k-points) to 2.1 min (112 k-points, bands at 38 k-points) on 16 vCPUs, summing to 3.1 min.", "r²SCAN+SOC single point with band energies, 2 runs (16 atoms, 30 k-points): 71 s (bands at 15 k-points) and 17 min (with a search for the band edges over many further k-points) on 16 vCPUs.", "Together these used 7.0 vCPU-hours."]}}